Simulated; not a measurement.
{"step": "HCOOH* + O* → HCOO* + OH*", "covered_by": "O*, 12 in the cell, or 10.7 a nm²", "face": "Mo(110)", "about": "Part of a network of reactions for the thermal atomic layer deposition of Mo on itself. The slab was cut from the crystal at rev-vdW-DF2's lattice (a = 3.149 Å), and is 6.7 Å thick, with its lowest 50% of atoms held. In rev-vdW-DF2's tests of this slab with Cl, CO and an adatom, a finer k-mesh than the energies' moved an energy of adsorption by up to 0.03 eV (1.5%), a wider cell (where the site was the same) by 0.02 eV (0.8%), and more held layers by 0.02 eV (0.9%), where the percentages are of those energies' mean size. ", "method": "Plane-wave PAW DFT in our DFT code. rev-vdW-DF2 made the structures and vibrations, from starts that learned potentials proposed, and r²SCAN+rVV10, optB88-vdW and RPBE are single points on those structures. optB88-vdW is close kin to rev-vdW-DF2, so their agreement shows little. RPBE has no dispersion, so it binds large fragments too weakly, to the slab and to each other. A star marks what is adsorbed. Energies are electronic, with no zero-point energy unless they say so. PET-MAD ran with D3 dispersion. The slab is Mo64, with its lowest 32 atoms held, in a cell of 1.12 nm² by 25 Å, with a dipole correction. Its k-mesh is 2×2 shifted for structures and 3×3 for energies, which are extrapolated from a Gaussian smearing of 0.2 eV. Each energy had a search for lower electronic states. rev-vdW-DF2's also tested for a magnet, and the other methods have spin only where it found one. In a bond or a structure the slab's atoms are marked (s) and the layer's (l), and z is from the slab's highest atom under the layer alone. Atoms count as bonded within 1.22 times the sum of their covalent radii plus 0.1 Å, and hollows of different stacking aren't told apart. Wavenumbers are with the slab held still, so by the reduced mass the stretch of a bond to one of its atoms is too low, by up to about half where that atom is much the lighter. The layer is held still too, so the stretch of a heavy atom's bond to one of its light atoms can be several times too low. The layer's copies are spectators, and whatever the equation names is added to them. Every structure has that same count, which stay whole on the slab but are arranged anew, and its energy is taken against the layer alone, as its own search arranged it, which needn't be the lowest way. What is added can squeeze the spectators into the rest of a small cell, which can cost more than on a wide face at this coverage. Only a metal atom that is added, bare or in a complex, may bond to spectators, and not if one of its ligands is their like. Any other bond to one counts as another species, and so as another step. Whether such a layer would form, or last at a process's temperature, isn't tested here. Each reactant and product is at its lowest found, in a cell of its own with the whole layer.", "the_layer_alone_in_rev-vdW-DF2": {"copies_by_their_bonds": {"O to 3 Mo": 11, "O to 4 Mo": 1}}, "search": "The learned potential PET-MAD began 18 scans and 40 guesses with the bonds half made, tried tops in 64 further arrangements of the spectators, and refined the lowest. DFT tried 2 of its lowest paths, and a lower one may exist. Moves between sites, of the spectators too, are taken to be faster than the step.", "known_errors": ["Against 15 barriers of small molecules on Ru, Rh, Ir and NiAl, derived from measurements (three are those of functionals that match molecular beams, one of them RPBE), the mean absolute error was 0.41 eV (46% of the mean size) in rev-vdW-DF2, 0.50 (55%) in r²SCAN+rVV10, 0.35 (39%) in optB88-vdW and 0.16 (18%) in RPBE. On average rev-vdW-DF2 put the 7 from the gas 0.56 eV (77%) too low, the 5 splittings on the surface 0.29 eV (31%) too low and the 3 recombinations 0.28 eV (22%) too high. In rev-vdW-DF2, 29 differences between them of over 0.2 eV (0.87 on average) were 58% off, and 86% had the right sign. So rev-vdW-DF2 missed our pass mark (0.2 eV and 25%, with differences under 50% off and 85% right in sign). RPBE met it. Trends between faces are barely tested. No measured case had a halogen, a precursor or a large ligand, or was on Mo or a silicide.", "That check is of clean faces. Among spectators only two values were checked, water's binding among O on Ru and CO's barrier to burning among O on Rh (with 0.44 of a layer, against the measured 0.5), and the mean absolute error was 0.18 eV (20% of the mean size) in rev-vdW-DF2, 0.33 (37%) in r²SCAN+rVV10, 0.18 (21%) in optB88-vdW and 0.27 (30%) in RPBE. These are too few for a pass.", "A lower arrangement may exist. A fragment that is no step's reactant has seldom had such a start.", "Of 161 random states and tops on covered faces, a search twice as long from another seed found one lower by over 0.1 eV for 29 (18%), by 1.12 eV at most, and only a higher one for 25. It found one for 1 of the 2 that had none.", "In 14 random cases with no spin in the narrower cells, VASP's r²SCAN+rVV10 gave the saddles' heights over their two ends within 0.008 eV of this program's on average (1.0% of their mean size), and 0.04 eV at worst."], "outcome": "The top is a saddle that was converged on DFT's forces, with a negative curvature along its mode. DFT relaxations from its two sides gave the structures before and after it. Those could stop at 0.05 eV/Å, so either may be a shelf and no true minimum.", "top_above_the_reactants_eV": {"covered": {"rev-vdW-DF2": 0.26, "r²SCAN+rVV10": 0.32, "optB88-vdW": 0.24, "RPBE": 0.25, "range": "0.08 eV, 30% of their mean size (0.08 eV without RPBE)"}, "clean": {"rev-vdW-DF2": 0.26, "r²SCAN+rVV10": 0.23, "optB88-vdW": 0.32, "RPBE": 0.33}}, "top_above_the_products_eV": {"covered": {"rev-vdW-DF2": 0.84, "r²SCAN+rVV10": 0.96, "optB88-vdW": 0.85, "RPBE": 0.69, "range": "0.27 eV, 32% of their mean size (0.12 eV without RPBE)"}, "clean": {"rev-vdW-DF2": 0.28, "r²SCAN+rVV10": 0.29, "optB88-vdW": 0.31, "RPBE": 0.29}}, "reaction_energy_eV": {"covered": {"rev-vdW-DF2": -0.58, "r²SCAN+rVV10": -0.64, "optB88-vdW": -0.6, "RPBE": -0.44, "range": "0.20 eV, 35% of their mean size (0.06 eV without RPBE)", "signs": "agree"}, "clean": {"rev-vdW-DF2": -0.02, "r²SCAN+rVV10": -0.07, "optB88-vdW": 0.0, "RPBE": 0.04}}, "rise_of_the_top_from_the_clean_face_eV": {"r²SCAN+rVV10": 1.16, "optB88-vdW": 1.01, "RPBE": 0.95, "signs": "agree"}, "rates": {"about": "By transition-state theory, at kT/h over the highest in free energy of the top and the two sides, with no tunnelling, diffusion or count of equivalent paths. Where two fragments meet, a constant is per site, and is to be multiplied by both coverages. The adsorbate's atoms vibrate harmonically on a rigid slab, with imaginary modes and those under 50 cm⁻¹ raised to that, which understates the entropy of what is loosely bound. They leave out the layer's own vibrations and the entropy of its arrangements.", "°C": [200, 300, 400], "forward": {"rev-vdW-DF2_zero_point_change_to_the_top_eV": -0.11, "rev-vdW-DF2_prefactor_over_the_top_at_300_°C_per_s": "9.3e+12", "log10_rate_constant_per_s": {"rev-vdW-DF2": [11.3, 11.7, 11.9], "r²SCAN+rVV10": [10.7, 11.1, 11.5], "optB88-vdW": [11.5, 11.8, 12.0], "RPBE": [11.4, 11.7, 12.0], "range": [0.8, 0.7, 0.5], "range_without_RPBE": [0.8, 0.7, 0.5]}}, "backward": {"rev-vdW-DF2_zero_point_change_to_the_top_eV": -0.11, "rev-vdW-DF2_prefactor_over_the_top_at_300_°C_per_s": "1.3e+13", "log10_rate_constant_per_s": {"rev-vdW-DF2": [5.3, 6.7, 7.7], "r²SCAN+rVV10": [4.1, 5.7, 6.8], "optB88-vdW": [5.3, 6.7, 7.6], "RPBE": [6.9, 8.0, 8.8], "range": [2.8, 2.3, 2.0], "range_without_RPBE": [1.2, 1.0, 0.9]}}}, "in_rev-vdW-DF2": {"apart": {"HCOOH*": "O to 2 Mo", "O*": "O to 3 Mo", "OH*": "O to 3 Mo", "HCOO*": "O to 1 Mo; O to 2 Mo"}, "along_the_path": {"before": {"eV_against_the_top_on_the_structures_mesh": -0.12, "parting_O4–H5_Å": 1.03, "forming_H5–O6_Å": 1.6, "bonded": "O to 2 Mo; O to 4 Mo"}, "top": {"eV_against_the_top_on_the_structures_mesh": 0.0, "parting_O4–H5_Å": 1.3, "forming_H5–O6_Å": 1.16, "bonded": "O to 2 Mo; O to 4 Mo"}, "after": {"eV_against_the_top_on_the_structures_mesh": -0.03, "parting_O4–H5_Å": 1.69, "forming_H5–O6_Å": 1.02, "bonded": "O to 2 Mo; O to 4 Mo"}}, "at_the_top": {"bonds_to_the_slab_Å": {"O1–Mo(s)": [2.15, 2.33], "O6–Mo(s)": [2.16, 2.19, 2.29, 2.4]}, "own_bonds_Å": {"O1–C2": 1.29, "C2–H3": 1.1, "C2–O4": 1.25, "H5–O6": 1.16}, "bader_charge_e": -1.15, "bader_charges_e": {"O1": -1.18, "C2": 1.58, "H3": 0.12, "O4": -1.12, "H5": 0.63, "O6": -1.17}, "work_function_eV": {"the_layer_alone": 5.94, "with_it": 5.7}, "wavenumbers_cm-1": "507i 69 118 181 215 296 332 366 403 612 765 984 1242 1280 1333 1426 1658 3003", "to_the_nearest_spectators_Å": ["O1–O(l) 2.65", "O1–O(l) 2.71", "O1–O(l) 3.05"]}}, "run_times": ["a search for a fragment's layers with the learned potential PET-MAD (89 atoms): 1,288 s on 16 vCPUs (AMD EPYC).", "anneals by molecular dynamics, and relaxations with a learned potential, and not DFT (76 atoms): 125 s on one shared H100.", "relaxations with a learned potential, and not DFT (76 atoms): 2 s on one shared H100.", "rev-vdW-DF2 relaxation of a slab in our DFT code, 5 runs (76 atoms): 40 to 65 s each on 16 vCPUs (AMD EPYC).", "rev-vdW-DF2 single point on a slab in our DFT code, with a search for lower electronic states, 4 runs (76 to 82 atoms): 20 to 590 s each on 16 vCPUs (AMD EPYC).", "a search for a fragment's poses with the learned potential PET-MAD (69 atoms): 295 s on 16 vCPUs (AMD EPYC).", "a search for a step's saddles with the learned potential PET-MAD, 2 runs (70 to 82 atoms): 1,138 to 1,491 s each on 16 vCPUs (AMD EPYC).", "a search for a fragment's poses among spectators with the learned potential PET-MAD (81 atoms): 459 s on 16 vCPUs (Intel Xeon).", "rev-vdW-DF2 search for a saddle and its ends in our DFT code, with the learned potential PET-MAD choosing the steps (82 atoms): 508 s on 16 vCPUs (AMD EPYC).", "r²SCAN+rVV10 single point on a slab in our DFT code, with a search for lower electronic states, 2 runs (76 to 82 atoms): 150 to 454 s each on 16 vCPUs (AMD EPYC, Intel Xeon).", "optB88-vdW single point on a slab in our DFT code, with a search for lower electronic states, 2 runs (76 to 82 atoms): 68 to 116 s each on 16 vCPUs (AMD EPYC, Intel Xeon).", "RPBE single point on a slab in our DFT code, with a search for lower electronic states, 2 runs (76 to 82 atoms): 35 to 167 s each on 16 vCPUs (AMD EPYC, Intel Xeon).", "rev-vdW-DF2 force constants of an adsorbate by finite differences in our DFT code (82 atoms): 2,542 s on 16 vCPUs (Intel Xeon)."]}